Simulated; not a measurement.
{"formula": "C13H18N6O", "space_group": "P-1", "property": "effective masses", "method": {"name": "r²SCAN+rVV10 without spin–orbit coupling or phonons, as the bare bands' conductivity masses, averaged over each edge's carriers at 300 K", "program": "The DFT code and BoltzTraP2 26.3.1"}, "notes": ["A carrier's mass is the harmonic mean over directions.", "The distance to the next band is the least at one k-point, among the states within 0.1 eV of the edge.", "A density-of-states mass gives the effective density of states at 300 K, and can lie under the conductivity mass where a band isn't parabolic.", "Values are capped at 50 mₑ. A heavier mass is only rough, and the interpolation's noise can make it far too light.", "Coordinates of k are in the reciprocal axes of the conventional cell.", "The remaining notes are on the crystal's structure and ground state.", "In a crystal of molecules, the gap in r²SCAN+rVV10 was typically 35 to 45% narrower than by G₀W₀ in our tests."], "values": {"electron_mass_mₑ": 6.2, "electron_masses_by_direction_mₑ": {"at 9° from b": 3.0, "at 20° from a": 8.1, "normal to the ab plane": 38}, "electron_density_of_states_mass_mₑ": 7.7, "effective_density_of_conduction_states_at_300_K_per_cm3": 5.4e+20, "conduction_bottom_at": "near k = (0.33, 0.5, −0.21)", "distance_to_the_next_conduction_band_eV": 0.0, "hole_mass_mₑ": 11, "hole_masses_by_direction_mₑ": {"at 7° from a": 5.0, "at 15° from the normal to the ab plane": 15, "at 20° from the normal to the ac plane": "over 50"}, "hole_density_of_states_mass_mₑ": 8.7, "effective_density_of_valence_states_at_300_K_per_cm3": 6.5e+20, "valence_top_at": "zone-boundary point k = (0.5, 0.5, 0)", "distance_to_the_next_valence_band_eV": 0.19}, "structure": {"cell": {"a": 9.363, "b": 9.374, "c": 9.419, "alpha": 82.58, "beta": 63.58, "gamma": 61.54}, "sites": [["C", "2i", 0.0211, 0.1683, 0.404], ["C", "2i", 0.0581, 0.4218, 0.3274], ["C", "2i", 0.1221, 0.4618, 0.6502], ["C", "2i", 0.2023, 0.7777, 0.8794], ["C", "2i", 0.2233, 0.9952, 0.699], ["C", "2i", 0.2203, 0.7369, 0.0184], ["C", "2i", 0.252, 0.9536, 0.9581], ["C", "2i", 0.2971, 0.1995, 0.3212], ["C", "2i", 0.2847, 0.0868, 0.9678], ["C", "2i", 0.3106, 0.323, 0.9006], ["C", "2i", 0.3345, 0.3287, 0.2822], ["C", "2i", 0.4184, 0.3545, 0.6045], ["C", "2i", 0.4616, 0.331, 0.7469], ["H", "2i", -0.0064, 0.8641, 0.6941], ["H", "2i", 0.0989, 0.0563, 0.4432], ["H", "2i", 0.1123, 0.7598, 0.4996], ["H", "2i", 0.0961, 0.1072, 0.7273], ["H", "2i", 0.1455, 0.3358, 0.6481], ["H", "2i", 0.184, 0.7184, 0.8024], ["H", "2i", 0.2433, 0.9114, 0.6138], ["H", "2i", 0.1898, 0.4426, 0.9312], ["H", "2i", 0.2122, 0.6369, 0.0871], ["H", "2i", 0.3267, 0.0801, 0.0616], ["H", "2i", 0.3331, 1.0266, 0.6482], ["H", "2i", 0.3276, 0.8248, 0.216], ["H", "2i", 0.3519, 0.3008, 0.9972], ["H", "2i", 0.3763, 0.0717, 0.3286], ["H", "2i", 0.4238, 0.2415, 0.5762], ["H", "2i", 0.4595, 0.3297, 0.2516], ["H", "2i", 0.4769, 0.4347, 0.7679], ["H", "2i", 0.4743, 0.629, 0.4969], ["O", "2i", 0.3732, 0.8155, 0.2955], ["N", "2i", 0.1209, 0.2602, 0.3501], ["N", "2i", 0.186, 0.466, 0.2877], ["N", "2i", 0.2225, 0.9151, 0.8421], ["N", "2i", 0.2454, 0.4954, 0.6338], ["N", "2i", 0.2514, 0.8462, 0.0659], ["N", "2i", 0.267, 0.2018, 0.8781]], "relaxed_in": "r²SCAN+rVV10", "starting_structure": "a measured one from the Crystallography Open Database"}, "ground_state": {"method": "r²SCAN+rVV10", "program": "dft", "energy_above_hull_meV_per_atom": 214, "magnetic_order": "none"}, "notes_on_the_results": {"notes": ["Holes, whose edge lies at the zone-boundary point k = (0.5, 0.5, 0): 4.96 mₑ at 7° from a, 15.4 at 15° from the normal to the ab plane and 58 at 20° from the normal to the ac plane, with a harmonic mean of 10.6. Their density-of-states mass, with all bands and valleys, is 8.75 mₑ. At the edge's own wavevector, the next band lies 0.33 eV lower. Among the states within 0.1 eV of the edge, that vertical distance falls to about 0.19 eV.", "The remaining notes are on the crystal's structure and ground state.", "Its volume ends 8% smaller than in the measured structure from which it began. The calculation leaves out thermal and zero-point expansion."], "on_the_method": {"known_error": "We have no test on crystals of molecules or on bands as narrow as its electrons' and holes', whose masses depend strongly on the functional, and whose real carriers often hop as small polarons."}}, "run_times": {"this_property": ["r²SCAN+rVV10 single point with band energies, 6 runs (76 atoms, 3×3×3 k-mesh): from 18 s (bands at 1 k-point) to 2.6 min (bands at 320 k-points) on 16 vCPUs, summing to 6.2 min.", "BoltzTraP2, band interpolation and Boltzmann transport (76 atoms, 8 bands, 361 irreducible k-points): 5 s on 4 vCPUs (Intel Xeon).", "Together these used 1.7 vCPU-hours."]}}